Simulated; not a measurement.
{"formula": "AlN", "space_group": "P6_3mc", "property": "point defect", "of": {"defect": "Er on Al's site"}, "method": {"name": "HSE06 supercell at one k-point, with the atoms relaxed from where r²SCAN left them after a search in PBEsol, and corrected for its size, with r²SCAN's changes of energy in a larger supercell of 156 atoms, with the 4f electrons of Er held in the core, as many as Er³⁺ has", "program": "VASP 6.6.1, with our DFT code for the band gap and the permittivities, and pydefect 0.10.1 for the correction", "known_error": "This sort of defect wasn't checked systematically, but donors' levels deeper than 0.1 eV were 0.3 eV from measured ones on average, and anion vacancies' 0.5 eV; any level at which the 4f shell of Er gains or loses an electron is missing, and so is any charge that needs one; it binds localised holes less deeply than our study in r²SCAN, by up to 2 eV in the widest gaps; those tests had no larger supercell and no relaxation in the hybrid. This method failed a later check on impurities of many sorts, though it would have passed without the cases in Ge. It missed 11 of 52 measured levels, and we allowed at most a fifth. With each missed one put at a band edge, it was off by 17% of the gap on average, and a guess of mid-gap by 24%. That leaves out 54 more, which it hadn't settled or hadn't been run for. Of the 33 in hosts other than Ge it missed 2, and was off by 9%, against that guess's 24%."}, "notes": ["Charges from +2 to −4 were calculated, in a supercell of 64 atoms whose images lie 9.6 Å apart. There, at one mean-value k-point, away from Γ, VASP relaxed 28 defect structures with PBEsol, and then, with r²SCAN, the best at each charge that the defect held. A relaxation stops, often at its first step in the second functional, once it is predicted to gain under 4 meV more in the first or 8 meV in the second, and that gain is counted. One that runs out of steps may have up to 50 meV left. The size correction (after Kumagai and Oba) uses a static permittivity of 7.7 to 9.1 by axis.", "VASP then relaxed the perfect cell and eight of the defect's structures in HSE06, on the same lattice. The perfect cell's atoms hardly moved. The valence-band top is the perfect cell's highest level, moved by r²SCAN's step from its k-point to the true top, and the gap of 5.6 eV is HSE06's by our DFT code.", "An electron that might trap itself beside it wasn't sought.", "The remaining notes are on the crystal's structure and ground state.", "The gap in r²SCAN is typically 20 to 30% too narrow, by our tests."], "caution": "Some of these results are doubtful; see the notes after them.", "structure": {"cell": {"a": 3.107, "c": 4.979}, "sites": [["Al", "2b", "1/3", "2/3", 0], ["N", "2b", "1/3", "2/3", 0.3816]], "relaxed_in": "r²SCAN", "starting_structure": "a measured one from the Crystallography Open Database"}, "values": {"stable_charges": null, "transition_levels": null}, "ground_state": {"method": "r²SCAN", "program": "our DFT code", "energy_above_hull_meV_per_atom": 0, "magnetic_order": "none"}, "notes_on_the_results": {"notes": ["With r²SCAN, VASP also relaxed the states that are stable or nearly so in a larger supercell, of 156 atoms whose images lie 12.3 Å apart, and corrected them likewise. That changed their energies by −0.05 eV at +1 and −0.02 eV at 0. HSE06 wasn't run in that cell, and its energies at those charges are given the same changes.", "Its levels in HSE06 aren't settled, since not every run finished soundly.", "Counting from the valence-band top, the study from r²SCAN's energies, in the same gap, has (+1/0) at 0.44 eV. That study's energy at a charge of +1 isn't plain r²SCAN's, whose self-interaction tends to spread a carrier. The trapped hole's energy is taken from its orbital, as calculated in the same structure without that carrier.", "These further numbers aren't settled. By HSE06's own states, at +2 and 0, the charge is 0 throughout the gap.", "The remaining notes are on the crystal's structure and ground state.", "Only estimates put some other structures of this formula higher, so one may still be lower. They rest partly on a stored DFT result in our DFT code's r²SCAN, and partly on structures that a learned potential relaxed, and DFT didn't."]}, "run_times": {"this_property": ["Our DFT code, r²SCAN single point (4 atoms, 320 k-points): 4 s on 4 vCPUs (AMD EPYC).", "Our DFT code, HSE06 single point (4 atoms, 144 k-points): 3 s on 16 vCPUs (AMD EPYC).", "Our DFT code, r²SCAN single point with band energies (4 atoms, 600 k-points, bands at 4 k-points): 4 s on 4 vCPUs (AMD EPYC).", "Our DFT code, r²SCAN DFPT Γ-point phonons, permittivity and Born charges with their ground state (4 atoms, 320 k-points, 320-point k-mesh for the density and further k-points of its own for the field's response): 8 s on 4 vCPUs (Intel Xeon).", "pydefect, finite-size charge corrections, 38 runs: 2 to 3 s each on 4 vCPUs, summing to 79 s.", "Its runs, timed or not, include those on the perfect crystal, and the semilocal search for the defect's structures."]}}